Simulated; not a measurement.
{"title": "A matched pair for the selective deposition of Mo: MoCl₅, with BuPO₃H₂ as the inhibitor, on Mo(110) and on ZrO₂", "precursor": "MoCl₅ [molybdenum pentachloride]", "inhibitor": "BuPO₃H₂ [butylphosphonic acid]", "co-reactant": "H₂ [hydrogen]", "series": ["Selective deposition: MoCl₅ [molybdenum pentachloride], after each inhibitor, on two surfaces. The first is bare Mo(110), and the second is hydroxylated monoclinic ZrO₂(-111), with 4.5 bridging OH per nm²", "Selective deposition: MoCl₅ [molybdenum pentachloride], after BuPO₃H₂ [butylphosphonic acid], on two surfaces. The first is bare Mo(110), and the second is each member in turn"], "method": "Plane-wave PAW DFT, on periodic slabs. Learned potentials quenched any glass and proposed the poses and paths, and r²SCAN+rVV10 refined the lowest, so it gives the structures, bond lengths and charges. The other functionals' energies are single points on those structures, with hybrids only where the slab has a gap. A lower pose or path may exist, and only a few sorts of first reaction were searched. On a layer those were up to three sorts at what is left of the surface, and one attack on the inhibitor.", "known_errors": "Such calculations failed our test of whether they predict a measured selectivity. A kinetic rule, which we fixed beforehand, turned their energies into a call of growth on one surface, on the other, or with no selectivity. It was right for 22 of 50 published cases (44%), where always saying “no selectivity” is right for 25. Of the 25 selective cases it got 6 and had 3 backwards, and it called 9 of the other 25 selective. Where all the functionals agreed it was right for 19 of 38. On 24 further cases it got 11, as does that same guess. This tests the slabs, the energies and that rule together, and says nothing of any one energy's accuracy. The simpler comparisons of rates that are given here weren't tested themselves, and neither they nor the methods' agreement should be read as a forecast of whether or where a film grows. Each surface is one small, ideal patch, which is taken to stay as it is. A rate is that of the most reactive site that was found, however scarce, so a face with few such sites can seem as reactive as one with many. Steps, grain boundaries, dirt, later reactions, the precursor's decomposition in the gas and the growth of nuclei are left out, so a ratio of first steps' rates isn't a film's selectivity. This method's transition states missed our check against measurements: r²SCAN+rVV10 put 18 of 19, mostly of small molecules on silicon and metals, lower against the gas than experiments do, and was off by 0.38 eV on average (76% of their mean size, or 3.7 decades in a rate at 250 °C), and rev-vdW-DF2 by 0.30 eV (59%). A second check judged r²SCAN+rVV10's mean errors by pass marks that we fixed beforehand. Its measurements are mostly of small molecules, and its desorptions mostly of weakly bound ones, near 200 K. The 55 free-energy barriers to desorption from metals were 22% off, mostly too high, which passes, but is no better than guessing one value for all (rev-vdW-DF2 was 30% off, mostly too low, and misses). Without Au and Ag r²SCAN+rVV10's error is 32%, which would miss. The 31 on bare oxides and graphite were 18% off, which passes (rev-vdW-DF2 was 29% off, and misses). The 20 prefactors of desorption were 1.5 decades off, mostly too high, which only just passes, but is no better than guessing one value for all. The 16 free-energy barriers to a first reaction on metals were 26% off, mostly too low, which misses (rev-vdW-DF2 was 26% off, mostly too low, and misses). The 14 free-energy barriers to a layer's decomposition on metals were 51% off, mostly too high, which misses, and is no better than guessing one value for all (rev-vdW-DF2 was 50% off, and misses). The worst was four times too high, in a perfect layer that left its fragments no free site, and 3 more layers gave no value. The 10 chances that a precursor reacts at a collision were 4.2 decades off, too high in 8, which misses, and is no better than guessing one value for all (rev-vdW-DF2 was 4.0 decades off, too high in 8, and misses). About half of those references are our estimates from the dose that saturates a face, whereas the calculation is for its best site. The 12 chances that H₂ or CH₄ reacts at a collision with a metal were 1.6 decades off, too high in 12, which passes (rev-vdW-DF2 was 1.0 decades off, too high in 10, and passes). The 43 full layers' densities were 27% off, which misses. On metals the outcome was right for 42 of 43 molecules that react on heating, and 18 of 27 that leave whole, which misses. Another 5 of its slowest cases hadn't ended. No rate was checked for a precursor of Mo, Ru or Hf, on a native oxide, or for any precursor on a layer.", "definitions": "Energies are electronic ones, in eV, with no zero-point term. A binding energy, a top and a reaction energy count from the surface and the molecule apart, and are negative where they lie lower. A reaction's top is its highest saddle, or what stands in for one, and its products may lie higher still. Its barrier is that top above the whole molecule's bound state, as it's given. No barrier was searched between that state and the gas or a path's start, so the desorption barrier is taken as the binding's size. A reaction's values are those of the site where its path was followed, and its product may lie lower at another. A table of the fastest reaction's rates takes each method's own fastest at each temperature. But on a layer each reaction's way in from the gas was followed too, and gives the top where it's the harder step. A layer's loss counts from the intact layer, with any co-reactant apart. It's that of one of the better-held molecules, so a weaker one may go sooner, and the last ones later. A method that has no value for it is given r²SCAN+rVV10's in the fates. Those and the uptakes are a freshly dosed layer's, before any co-reactant. A star marks what is bound to the surface, and ·H a molecule or ligand that has taken up a hydrogen.", "rates": {"about": "Rates are by transition-state theory, from each named method's energies on r²SCAN+rVV10's structures, with a value for each temperature. The spread is the range of the methods' logarithms. rev-vdW-DF2 and optB88-vdW are close kin, so their agreement shows little. Gases are ideal, with their translation, rigid rotation, symmetry number and spin. Calculated vibrations are r²SCAN+rVV10's harmonic ones, of the whole molecule and of the surface's light atoms that it engages. A small imaginary one counts as real, and any under 50 cm⁻¹ is raised to that. Vibrations from the clean face are r²SCAN+rVV10's harmonic ones for the same sort of state without the inhibitor, so they leave out any entropy that crowding takes. Estimated vibrations come from a rule of ours, which turns a gas's rigid motions into soft vibrations and is fitted to calculated ones, so their prefactors are only typical ones. On 919 calculated states, most of them outside that fit, it misses the free energy's thermal part by 12% on average (about 13-fold in a rate at 280 °C), and by far more with bulky ligands, so it's shifted to match a like calculated state where there is one. Every site is taken to cover 0.2 nm², to match the calculated one, to ignore its neighbours and to trap each molecule that strikes it while it's empty. Desorption follows from that by detailed balance. “At once” marks a constant over kT/h, about 10¹³ s⁻¹, where this theory fails and no spread is given. A reaction's rate is how fast an unreacted site is converted for good, if that were its only reaction. A product can fall back until its by-product leaves, or until a further step uses it up, which is assumed to take a second. Only the time that a site spends unreacted is counted, so a rate can exceed that step's. A reaction with no barrier, whose product lies below the bound molecule, is taken straight from the gas, with no wait as that molecule, so its rate is an upper limit. A layer's group that leaves as a molecule counts as lost only once it's in the gas. An H atom that splits off an arriving molecule on a metal is assumed not to return. The rate includes the wait for a molecule, so it can't exceed the collisions, and methods that all reach that limit may still differ on the barrier. Tunnelling, other conformers and a weakly bound molecule's free gliding are left out, so the spread isn't the whole error. These are single steps on an ideal face, and not rates of growth.", "celsius": [250, 400, 550], "pressures_Pa": {"precursor": 10, "inhibitor": 100, "co-reactant": 100}}, "surfaces": {"Mo(110)": {"is": "bare Mo(110)", "work_function_eV": {"r²SCAN+rVV10": 4.74}}, "ZrO₂": {"is": "hydroxylated monoclinic ZrO₂(-111), with 4.5 bridging OH per nm²", "note": "Every OH bridges two Zr, whereas half of those on the like face of HfO₂ are terminal, so the two differ in their sites as well as their cation.", "slab's_band_edges_from_the_vacuum_eV": {"r²SCAN+rVV10": {"highest_filled": -6.52, "lowest_empty": -2.09}, "HSE06-D3(BJ)": {"highest_filled": -7.22, "lowest_empty": -1.67}}}}, "precursor_on_the_clean_surfaces": {"Mo(110)": {"cell": "1.12 nm², 64 atoms before the gas, 3×3 k-points and 510 eV", "doubts": ["Some of these results are doubtful; see the notes after them."], "whole_molecule": {"held_by": "4 bonds between its Mo and the face's Mo and 8 bonds between its Cl and the face's Mo", "shortest_distances_Å": {"its Mo to the face's Mo": 2.58, "its Cl to the face's Mo": 2.41}, "its_most_stretched_bond": "Mo–Cl, by 16%", "bader_charge_of_the_bound_molecule_e": -1.8, "binding_energy_eV": {"r²SCAN+rVV10": -6.78, "rev-vdW-DF2": -6.31, "optB88-vdW": -6.23, "spread": "0.55 eV (8%)"}, "vibrations": "calculated", "desorption": {"log10_prefactor_per_second_at_400_C": 17.4, "log10_rate_constant_per_second": {"r²SCAN+rVV10": [-46.6, -32.3, -23.3], "rev-vdW-DF2": [-42.0, -28.8, -20.4], "optB88-vdW": [-41.3, -28.2, -19.9], "spread": [5.3, 4.1, 3.4]}}}, "fastest_reaction_by_r²SCAN+rVV10_at_400_C": {"equation": "MoCl₅ → MoCl₄* + Cl*", "doubts": ["Some of these results are doubtful; see the notes after them."], "sort": "scission of its Mo–Cl bond", "bader_charge_of_the_gas's_atoms_at_its_end_e": -2.19, "reaction_energy_eV": {"r²SCAN+rVV10": -7.56, "rev-vdW-DF2": -6.98, "optB88-vdW": -6.85, "spread": "0.71 eV (9%)"}, "vibrations": "calculated", "notes_on_the_results": {"doubts": ["No barrier was found on the path to its product, so its rate is an upper limit."]}}, "notes_on_the_results": {"doubts": ["The search for poses also met a reacted state (MoCl₅ → MoCl₃* + Cl* + Cl*) at about -7.7 eV in r²SCAN+rVV10, below the bound molecule and every product on the surface that is given. No path to it is given, so the molecule may be held more firmly than these values and rates suggest."]}}, "ZrO₂": {"cell": "1.33 nm², 126 atoms before the gas, 1×1 k-points and 540 eV", "doubts": ["Some of these results are doubtful; see the notes after them."], "whole_molecule": {"held_by": "1 bond between its Mo and the face's O, 3 bonds between its Cl and the face's Zr and 3 hydrogen bonds between its Cl and the face's H", "shortest_distances_Å": {"its Mo to the face's O": 1.73, "its Cl to the face's Zr": 2.79, "its Cl to the face's H": 2.28}, "its_most_stretched_bond": "Mo–Cl, by 15%", "bader_charge_of_the_bound_molecule_e": -0.65, "binding_energy_eV": {"r²SCAN+rVV10": -3.32, "rev-vdW-DF2": -2.8, "optB88-vdW": -3.0, "HSE06-D3(BJ)": -3.8, "ωB97M-V": -3.63, "spread": "1.00 eV (30%)"}, "vibrations": "calculated", "desorption": {"log10_prefactor_per_second_at_400_C": 17.6, "log10_rate_constant_per_second": {"r²SCAN+rVV10": [-13.1, -6.2, -1.9], "rev-vdW-DF2": [-8.0, -2.3, 1.3], "optB88-vdW": [-10.0, -3.8, 0.1], "HSE06-D3(BJ)": [-17.7, -9.8, -4.8], "ωB97M-V": [-16.1, -8.5, -3.8], "spread": [9.7, 7.5, 6.1]}}}, "fastest_reaction_by_r²SCAN+rVV10_at_400_C": {"equation": "MoCl₅ → MoCl₄* + Cl*, with one of the face's O pulled off it and onto the Mo in the product's settled form", "doubts": ["Some of these results are doubtful; see the notes after them."], "sort": "scission of its Mo–Cl bond", "lengths_at_its_top_Å": {"Mo–Cl, parting": 3.56, "Mo–O, forming": 1.71, "Cl–Zr, forming": 2.54}, "bader_charge_of_the_gas's_atoms_at_its_end_e": -0.82, "reaction_energy_eV": {"r²SCAN+rVV10": -3.86, "rev-vdW-DF2": -3.26, "optB88-vdW": -3.47, "HSE06-D3(BJ)": -4.39, "ωB97M-V": -4.4, "spread": "1.14 eV (30%)"}, "vibrations": "calculated and estimated", "log10_prefactor_per_second_at_400_C": 13.2, "notes_on_the_results": {"doubts": ["Its top has no imaginary vibration among the atoms that were moved, so it's very flat, or needs more of the face to move.", "Its saddle is very loose, or another motion's.", "Its reaction energy is that of a lower form of the product, to which no way was calculated."]}}, "other_reactions": [{"equation": "O–H* + MoCl₅ → O–MoCl₄* + HCl", "r²SCAN+rVV10": {"reaction_energy_with_the_by_product_in_the_gas_eV": -2.68}, "notes_on_the_results": {"doubts": ["A path with a saddle 1.12 eV lower was passed over, for its poorer product or its other stages."]}}], "notes_on_the_results": {"doubts": ["The face has rearranged under the bound molecule, in that 1 of its Zr–O and 1 of its O–H bonds parted. The binding includes that, and no barrier to it was searched for.", "D3's coefficients for Mo switch near these structures, by a step of about 0.11 eV for each such atom, so HSE06-D3(BJ)'s values are less sure."]}}}, "inhibitor_on_the_clean_surfaces": {"Mo(110)": {"cell": "1.12 nm², 64 atoms before the gas, 3×3 k-points and 540 eV", "whole_molecule": {"held_by": "2 bonds between its O and the face's Mo", "shortest_distances_Å": {"its O to the face's Mo": 2.25}, "its_most_stretched_bond": "P–O, by 4%", "bader_charge_of_the_bound_molecule_e": -0.18, "binding_energy_eV": {"r²SCAN+rVV10": -2.02, "rev-vdW-DF2": -1.75, "optB88-vdW": -1.84, "spread": "0.27 eV (13%)"}, "vibrations": "calculated", "desorption": {"log10_prefactor_per_second_at_400_C": 18.7, "log10_rate_constant_per_second": {"r²SCAN+rVV10": [-0.3, 3.9, 6.6], "rev-vdW-DF2": [2.2, 5.9, 8.2], "optB88-vdW": [1.3, 7.7]}}}, "fastest_reaction_by_r²SCAN+rVV10_at_400_C": {"equation": "BuPO₃H₂ → O₂P(OH)Bu* + H*, by O–H scission", "doubts": ["Some of these results are doubtful; see the notes after them."], "sort": "scission of its O–H bond", "lengths_at_its_top_Å": {"O–H, parting": 1.22}, "bader_charge_of_the_gas's_atoms_at_its_end_e": -1.27, "vibrations": "calculated", "log10_prefactor_per_second_at_400_C": 12.9, "notes_on_the_results": {"doubts": ["Its reaction energy is that of a lower form of the product, to which no way was calculated."]}}, "other_reactions": [{"equation": "BuPO₃H₂ → C₄H₁₀O₃P* + H*, by C–H scission", "doubts": ["Some of these results are doubtful; see the notes after them."], "notes_on_the_results": {"doubts": ["Its reaction energy is that of a lower form of the product, to which no way was calculated."]}}, {"equation": "BuPO₃H₂ → PC₄H₁₁O₂* + O*", "doubts": ["Some of these results are doubtful; see the notes after them."], "notes_on_the_results": {"doubts": ["Its reaction energy is that of a lower form of the product, to which no way was calculated."]}}]}, "ZrO₂": {"cell": "1.33 nm², 126 atoms before the gas, 1×1 k-points and 540 eV", "doubts": ["Some of these results are doubtful; see the notes after them."], "whole_molecule": {"held_by": "1 bond between its O and the face's Zr and 2 hydrogen bonds between its H and the face's O", "shortest_distances_Å": {"its O to the face's Zr": 2.14, "its H to the face's O": 1.39}, "its_most_stretched_bond": "O–H, by 12%", "bader_charge_of_the_bound_molecule_e": -0.06, "binding_energy_eV": {"r²SCAN+rVV10": -2.47, "rev-vdW-DF2": -2.23, "optB88-vdW": -2.44, "HSE06-D3(BJ)": -2.69, "ωB97M-V": -2.45, "spread": "0.46 eV (19%)"}, "vibrations": "calculated", "desorption": {"log10_prefactor_per_second_at_400_C": 20.3, "log10_rate_constant_per_second": {"r²SCAN+rVV10": [-3.2, 2.0, 5.3], "rev-vdW-DF2": [-0.9, 3.9, 6.8], "optB88-vdW": [-2.9, 2.3, 5.6], "HSE06-D3(BJ)": [-5.4, 0.4, 4.0], "ωB97M-V": [-3.0, 2.2, 5.5], "spread": [4.5, 3.5, 2.8]}}}, "fastest_reaction_by_r²SCAN+rVV10_at_400_C": {"equation": "OH* + BuPO₃H₂ → O₂P(OH)Bu* + H₂O", "doubts": ["Some of these results are doubtful; see the notes after them."], "sort": "condensation of its O–H with the face's O–H group", "reaction_energy_with_the_by_product_in_the_gas_eV": {"r²SCAN+rVV10": -1.51, "rev-vdW-DF2": -1.35, "optB88-vdW": -1.53, "HSE06-D3(BJ)": -1.77, "ωB97M-V": -1.6, "spread": "0.42 eV (28%)"}, "the_same_with_the_product_settled_to_a_lower_form_which_the_rates_do_not_use_eV": {"r²SCAN+rVV10": -1.85, "rev-vdW-DF2": -1.64, "optB88-vdW": -1.81, "HSE06-D3(BJ)": -2.11, "ωB97M-V": -1.98, "spread": "0.47 eV (25%)"}, "desorption_barrier_of_the_by_product_eV": {"r²SCAN+rVV10": 1.4, "rev-vdW-DF2": 1.22, "optB88-vdW": 1.26, "HSE06-D3(BJ)": 1.32, "ωB97M-V": 1.37, "spread": "0.18 eV (13%)"}, "vibrations": "calculated and estimated", "notes_on_the_results": {"doubts": ["No barrier was found on the path to its product, so its rate is an upper limit."]}}, "other_reactions": [{"equation": "BuPO₃H₂ → O₂P(OH)Bu* + H*, by O–H scission", "doubts": ["Some of these results are doubtful; see the notes after them."], "notes_on_the_results": {"doubts": ["At 400 °C its product mostly falls back.", "Another proposed path, which might be lower, came to nothing in DFT.", "Its product is only a shoulder just past the saddle, and no settled form of it was found."]}}], "notes_on_the_results": {"doubts": ["The face has rearranged under the bound molecule, in that 1 of its Zr–O bonds parted. The binding includes that, and no barrier to it was searched for."]}}}, "inhibitor_layers": {"Mo(110)": {"form": "a layer of PC₄H₁₀O₃ from BuPO₃H₂, held by O–Mo bonds (BuPO₃H₂ → PC₄H₁₀O₃* + ½ H₂)", "doubts": ["Some of these results are doubtful; see the notes after them."], "height_Å": 8.9, "bonds_to_the_face": {"O–Mo": {"for_each_molecule": 2.8, "mean_Å": 2.26}}, "share_of_the_face_hidden_from_above": 1.0, "widest_opening_from_above_Å": 0.0, "widest_opening_with_one_missing_Å": 0.2, "loss_by_heat": {"equation": "2 PC₄H₁₀O₃* → PC₄H₁₀O₂* + PC₄H₉O₃* + HO*", "doubts": ["An acid's layer on a metal may also decompose by C–H scission, which wasn't searched, and so may go far sooner than this.", "Some of these results are doubtful; see the notes after them."], "reaction_energy_eV": {"r²SCAN+rVV10": 0.24, "rev-vdW-DF2": 0.19, "optB88-vdW": 0.3, "spread": "0.11 eV (46%)"}, "vibrations": "calculated and estimated", "log10_rate_of_crossing_its_top_per_molecule_per_second": {"r²SCAN+rVV10": [-1.7, 1.7, 3.8], "rev-vdW-DF2": [-0.3, 2.8, 4.7], "optB88-vdW": [-2.1, 1.4, 3.6], "spread": [1.8, 1.4, 1.1]}, "notes_on_the_results": {"doubts": ["By r²SCAN+rVV10 at 400 °C its product mostly falls back, so its rate of crossing is an upper limit on its decomposing by this path.", "In 2 PC₄H₁₀O₃* → PC₄H₁₀O₂* + PC₄H₉O₃* + HO* nothing was followed to the gas. Its products lie where the path ended, which may be far above their lowest places. So the molecule may decompose nearly as fast as it crosses that top.", "No result was reached for P–C scission, which might be fast."]}}, "loss_by_H₂": {"equation": "C₄H₁₀O₃P* + H₂ → BuPO₃H₂ + H*", "doubts": ["Some of these results are doubtful; see the notes after them."], "reaction_energy_with_the_by_product_in_the_gas_eV": {"r²SCAN+rVV10": 1.15, "rev-vdW-DF2": 0.74, "optB88-vdW": 1.12, "spread": "0.41 eV (36%)"}, "vibrations": "calculated", "log10_rate_per_molecule_per_second": {"r²SCAN+rVV10": [-6.6, -4.2, -2.8], "rev-vdW-DF2": [-7.2, -4.7, -3.2], "optB88-vdW": [-8.3, -5.5, -3.8], "spread": [1.7, 1.3, 1.0]}, "notes_on_the_results": {"doubts": ["Another proposed path, which might be lower, came to nothing in DFT.", "A stretch of its way has no located saddle, and a higher one may lie there.", "This is of H₂'s binding. No bound state of the whole molecule was found.", "The layer is crowded, in that its weakest molecule gains 1.9 eV less than a lone one in r²SCAN+rVV10. Any one molecule's loss can relieve that, so a fast loss may only thin the layer."]}}, "notes_on_the_results": {"doubts": ["The program warned of the cell with 10 molecules (density in vacuum)."]}}, "ZrO₂": {"form": "a layer of PC₄H₁₀O₃ from BuPO₃H₂, held by O–Zr bonds, in place of some of the face's OH (BuPO₃H₂ + OH* → PC₄H₁₀O₃* + H₂O)", "height_Å": 6.8, "bonds_to_the_face": {"O–Zr": {"for_each_molecule": 2.5, "mean_Å": 2.25}, "P–Zr": {"for_each_molecule": 0.2, "mean_Å": 2.89}}, "hydrogen_bonds": {"the face's O–H to its O": {"for_each_molecule": 0.2, "mean_Å": 2.28}}, "share_of_the_face_hidden_from_above": 0.98, "widest_opening_from_above_Å": 0.8, "widest_opening_with_one_missing_Å": 1.2, "face's_protons_left_in_the_cell": {"O–H": 1}, "loss_by_H₂": {"equation": "C₄H₁₀O₃P* + H₂ → BuPO₃H₂ + H*", "doubts": ["Where a top has no imaginary vibration, its softest one is taken as the reaction's.", "Some of these results are doubtful; see the notes after them."], "reaction_energy_with_the_by_product_in_the_gas_eV": {"r²SCAN+rVV10": 3.4, "rev-vdW-DF2": 3.09, "optB88-vdW": 3.48, "HSE06-D3(BJ)": 3.45, "ωB97M-V": 3.53, "spread": "0.44 eV (13%)"}, "vibrations": "calculated", "log10_rate_per_molecule_per_second": {"r²SCAN+rVV10": [-23.6, -17.7, -13.9], "rev-vdW-DF2": [-22.2, -16.6, -13.0], "optB88-vdW": [-23.3, -17.3, -13.6], "HSE06-D3(BJ)": [-23.2, -17.3, -13.6], "ωB97M-V": [-25.5, -19.2, -15.1], "spread": [3.3, 2.6, 2.1]}, "notes_on_the_results": {"doubts": ["Its top has no imaginary vibration among the atoms that were moved, so it's very flat, or needs more of the face to move.", "Its saddle is very loose, or another motion's."]}}}}, "precursor_on_a_full_layer": {"Mo(110)": {"note": "These take the layer as given, though r²SCAN+rVV10 doesn't show it to stay at 400 or 550 °C.", "cell": "1.54 nm², with 250 atoms in the slab and its layer, 2×2 k-points and a cutoff of 540 eV", "doubts": ["Some of these results are doubtful; see the notes after them."], "whole_molecule": {"held_by": "the charge that it has traded with the surface, with no bond or hydrogen bond, going by distances", "shortest_distances_Å": {"its Mo to an inhibitor's H": 2.77}, "height_of_its_Mo_above_the_undisturbed_layer's_highest_heavy_atom_Å": 2.9, "bader_charge_of_the_bound_molecule_e": -0.68, "binding_energy_eV": {"r²SCAN+rVV10": -1.65, "rev-vdW-DF2": -1.32, "optB88-vdW": -1.53, "spread": "0.33 eV (20%)"}, "vibrations": "estimated", "desorption": {"log10_prefactor_per_second_at_400_C": 16.8, "log10_rate_constant_per_second": {"r²SCAN+rVV10": [2.3, 5.6, 7.6], "rev-vdW-DF2": [5.5, 8.1, 9.6], "optB88-vdW": [3.5, 6.5, 8.4], "spread": [3.2, 2.5, 2.0]}}}, "notes_on_the_results": {"doubts": ["The bound precursor is partly or wholly an ion, with no bond to the face or the layer. Such ions repel, so this binding holds only for about one to a cell, and doesn't show that they would fill the sites. No hybrid checked that transfer of charge, which semilocal functionals tend to overstate."]}}}, "precursor_on_a_layer_with_one_molecule_missing": {"Mo(110)": {"note": "These take the layer as given, though r²SCAN+rVV10 doesn't show it to stay at 400 or 550 °C.", "cell": "1.54 nm², with 232 atoms in the slab and its layer, 2×2 k-points and a cutoff of 540 eV", "doubts": ["Some of these results are doubtful; see the notes after them."], "whole_molecule": {"held_by": "the charge that it has traded with the surface, with no bond or hydrogen bond, going by distances", "shortest_distances_Å": {"its Cl to an inhibitor's H": 2.63}, "height_of_its_Mo_above_the_undisturbed_layer's_highest_heavy_atom_Å": 1.6, "bader_charge_of_the_bound_molecule_e": -0.83, "binding_energy_eV": {"r²SCAN+rVV10": -2.31, "rev-vdW-DF2": -1.84, "optB88-vdW": -2.13, "spread": "0.47 eV (20%)"}, "vibrations": "estimated", "desorption": {"log10_prefactor_per_second_at_400_C": 16.8, "log10_rate_constant_per_second": {"r²SCAN+rVV10": [-4.1, 0.6, 3.6], "rev-vdW-DF2": [0.5, 4.2, 6.5], "optB88-vdW": [-2.3, 2.0, 4.7], "spread": [4.6, 3.6, 2.9]}}}, "fastest_reaction_by_r²SCAN+rVV10_at_400_C": {"equation": "MoCl₅ → MoCl₄* + Cl*", "doubts": ["Some of these results are doubtful; see the notes after them."], "sort": "scission of its Mo–Cl bond", "lengths_at_its_top_Å": {"Mo–Cl, parting": 4.19}, "vibrations": "from the clean face and estimated", "log10_prefactor_per_second_at_400_C": 12.0, "notes_on_the_results": {"doubts": ["By r²SCAN+rVV10 at 400 °C its product mostly falls back, so its rate rests on the assumed further step, and would be higher if that is quicker, as when its parts move apart on the metal or one of them desorbs.", "Its saddle wasn't followed down to the reactants and the products.", "Its product has a MoCl₄ with no bond to the face or the layer. Whether that would stay wasn't calculated.", "The search met a form of the layer that lies 0.32 eV below the one that it was given, and its energies count from that.", "The search moved inhibitors by up to 2.1 Å across the face, and the energies include that. No barrier to those moves was calculated, so the layer may block more than this shows."]}}, "note_on_the_rates": "They take the molecule to wait as the bound ion, whose coverage isn't known. An empty site's rate, which is an upper limit, has a log10 of 1.2 at 400 °C in r²SCAN+rVV10.", "notes_on_the_results": {"doubts": ["The bound precursor is partly or wholly an ion, with no bond to the face or the layer. Such ions repel, so this binding holds only for about one to a cell, and doesn't show that they would fill the sites. No hybrid checked that transfer of charge, which semilocal functionals tend to overstate.", "The search met a form of the layer that lies 0.32 eV below the one that it was given, and its energies count from that."]}}, "ZrO₂": {"cell": "1.33 nm², with 206 atoms in the slab and its layer, 1×1 k-points and a cutoff of 540 eV", "whole_molecule": {"held_by": "no bond or hydrogen bond, going by distances", "shortest_distances_Å": {"its Mo to an inhibitor's H": 2.92}, "height_of_its_Mo_above_the_undisturbed_layer's_highest_heavy_atom_Å": -0.2, "bader_charge_of_the_bound_molecule_e": -0.01, "binding_energy_eV": {"r²SCAN+rVV10": -0.69, "rev-vdW-DF2": -0.63, "optB88-vdW": -0.91, "HSE06-D3(BJ)": -0.83, "spread": "0.28 eV (41%)"}, "vibrations": "estimated", "desorption": {"log10_prefactor_per_second_at_400_C": 16.5, "log10_rate_constant_per_second": {"r²SCAN+rVV10": [11.3, 12.5, 13.2], "rev-vdW-DF2": [11.9, 13.0, "at once"], "optB88-vdW": [9.1, 10.8, 11.8], "HSE06-D3(BJ)": [9.9, 11.4, 12.3], "spread": [2.8, 2.2, null]}}}, "other_reactions": [{"equation": "MoCl₅ → MoCl₄* + Cl*", "doubts": ["Some of these results are doubtful; see the notes after them."], "notes_on_the_results": {"doubts": ["Its saddle wasn't followed down to the reactants and the products.", "Its product has a MoOCl₄ with no bond to the face or the layer. Whether that would stay wasn't calculated.", "The search met a form of the layer that lies 0.74 eV below the one that it was given, and its energies count from that.", "The search drew one of the face's own O atoms 4.7 Å up in the products, and the energies include that. No barrier to that was calculated.", "Other bonds changed too, or an inhibitor was pushed up, and the energies include that."]}}, {"equation": "O–H* + MoCl₅ → O–MoCl₄* + HCl, where the product has changes beyond this equation (1 more Cl parted from the Mo)", "doubts": ["Some of these results are doubtful; see the notes after them."], "r²SCAN+rVV10": {"reaction_energy_with_the_by_product_in_the_gas_eV": -1.05}, "notes_on_the_results": {"doubts": ["Its saddle wasn't followed down to the reactants and the products.", "The search met a form of the layer that lies 0.74 eV below the one that it was given, and its energies count from that.", "The search drew one of the face's own O atoms 2.6 Å up in the products, and the energies include that. No barrier to that was calculated.", "Other bonds changed too, or an inhibitor was pushed up, and the energies include that."]}}], "notes_on_the_results": {"doubts": ["The search met a form of the layer that lies 0.83 eV below the one that it was given, and its energies count from that."]}}}, "run_times": {"about": "Measured hours of all the calculations that this pair draws on, most of which other records share. A card is a GPU.", "programs": ["dft", "dft", "PET-MAD-S 1.6.0", "dft-python", "simple-dftd3 1.7"], "r²SCAN+rVV10": {"core_hours": 2880.61, "card_hours": 0.6}, "rev-vdW-DF2": {"core_hours": 258.2}, "optB88-vdW": {"core_hours": 294.33}, "HSE06-D3(BJ)": {"core_hours": 127.71, "card_hours": 0.17}, "ωB97M-V": {"core_hours": 40.88, "card_hours": 0.38}, "searches, and other runs": {"core_hours": 1420.58, "card_hours": 0.35}}}